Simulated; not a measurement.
{"material": "Ni₃B on diamond(110)", "family": "contacts to diamond", "design": {"semiconductor": "diamond", "face": "(110)", "contact": "Ni3B", "termination": null}, "name": "Ni₃B on diamond(110)", "semiconductor": "diamond", "semiconductor_face": "(110)", "contact": "Ni3B", "contact_structure": "relaxed from COD 8102955", "contact_space_group": "Pnma", "spin": "none, so any magnetic order is left out", "terminating_element": null, "segregated_element": null, "method": "Periodic cells of alternating semiconductor and contact, each with two interfaces and its own orientation of the contact, which takes the strain. The learned potential PET-MAD chose each cell's endings and arrangement. Our DFT code then relaxed all but the semiconductor's middle in r²SCAN (PAW, 480 eV). A barrier joins r²SCAN's Fermi level to the bulk's HSE06 band edges through the electrostatic potential in that middle, with spin–orbit coupling in the valence edge. It and the interface energy are means of the cell's two interfaces. The interface energy is against the bulk semiconductor and the strained contact, whose strain energy is the learned potential's, at the chemical potentials given, which are in the middle of any range that is left free, and against the pure element for any added atoms. That with no reservoir has each cell at the potentials that favour it least, of those that the two crystals allow. A relaxation has settled once its forces are under 0.12 eV/Å and the next step promises under 0.03 eV, or once they are under 0.35 eV/Å and two steps have gained under 0.03 eV.", "check_against_measurements": {"summary": "This method failed its comparison with measurements on such contacts. Against published hole barriers of 38 contacts on bare or terminated diamond, it was 0.62 eV off (root mean square), and 0.31 eV too high on average. The difference between two contacts or terminations was 0.66 eV off, which ties with the 0.67 eV of predicting none. Compounds and interface energies are unchecked. That comparison came before terminated faces were made to keep their order, and a rerun of most of those cases was no better. The calculated gap is 5.30 eV, against a measured 5.47 (as quoted by Baumann and Nemanich, Journal of Applied Physics 83, 2072, 1998). So these values are this method's, and aren't known to be a real contact's.", "properties": {}}, "notes": ["with one cell, the barrier is that of the arrangement found, and another search could give a different one", "every interface is clean and at 0 K; the search lets the outer 3 to 4 Å of each crystal mix, which for a reactive metal can take up most or all of the contact, as that may be only 11 Å thick", "the search is short and can miss the lowest arrangement, and the barriers have no image lowering or band bending", "the k-mesh is shifted to leave out the zone's centre, so states at a band's very edge aren't sampled; a negative barrier means that the Fermi level lies in the band, and its size is rough", "VASP supplied the band edges' small steps from the k-mesh to the true extrema, and the spin–orbit shift"], "electron_barrier_eV": 4.25, "hole_barrier_eV": 1.05, "hse06_band_gap_eV": 5.3, "interface_energy_J_per_m2": 3.98, "interface_energy_with_no_reservoir_J_per_m2": 3.98, "values_are": "means over the cells", "cells_without_a_result": 0, "barrier_standard_error_eV": 0.14, "barrier_standard_error_is": "from the 0.14 eV by which such a contact's cells usually scatter", "chemical_potentials_against_the_elements_eV": {"C": 0.0, "Ni": -0.16, "B": -0.48}, "cells": [{"contact_face": "(100)", "contact_strains_percent": [0.5, -6.0], "area_angstrom2": 26.9, "formula": "C92B8Ni24", "electron_barrier_eV": 4.25, "hole_barrier_eV": 1.05, "interface_energy_J_per_m2": 3.98, "k_mesh": [6, 4, 1], "largest_force_eV_per_angstrom": 0.233, "relaxation_settled": true, "thickest_mixed_layer_angstrom": 0.1, "contact_atoms": 32, "contact_atoms_over_3.6_angstrom_from_the_semiconductors": 14, "structure_from_the_learned_potential": {"lattice_angstrom": [[2.518, 3.561, 0.0], [-5.035, 3.561, 0.0], [1.831, 0.781, 30.38]], "species": ["Ni", "Ni", "B", "Ni", "Ni", "Ni", "Ni", "B", "C", "Ni", "C", "C", "C", "C", "C", "C", "C", "C", "C", "C", "C", "C", "C", "C", "C", "C", "C", "C", "C", "C", "C", "C", "C", "C", "C", "C", "C", "C", "C", "C", "C", "C", "C", "C", "C", "C", "C", "C", "C", "C", "C", "C", "C", "C", "C", "C", "C", "C", "C", "C", "C", "C", "C", "C", "C", "C", "C", "C", "C", "C", "C", "C", "C", "C", "C", "C", "C", "C", "C", "C", "C", "C", "C", "C", "C", "C", "C", "C", "C", "C", "C", "C", "C", "C", "C", "C", "C", "C", "C", "C", "Ni", "C", "B", "Ni", "Ni", "Ni", "Ni", "B", "Ni", "Ni", "B", "Ni", "Ni", "Ni", "Ni", "B", "Ni", "Ni", "B", "Ni", "Ni", "Ni", "Ni", "B"], "cartesian_positions_angstrom": [[-0.003, 4.932, -11.98], [-3.082, 5.873, -11.735], [-1.388, 2.972, -11.254], [-0.341, 1.077, -10.881], [-3.464, 3.405, -10.869], [-1.591, 4.722, -10.033], [0.279, 3.197, -10.007], [-2.684, 6.396, -9.636], [-3.655, 5.103, -9.625], [-1.98, 2.161, -9.506], [-3.773, 4.408, -8.242], [-0.022, 0.039, -8.219], [-2.5, 3.538, -8.124], [1.228, 4.459, -8.111], [-1.276, 4.395, -8.114], [-0.01, 3.632, -8.112], [1.256, 1.782, -6.965], [-2.532, 6.238, -6.956], [-1.276, 5.367, -6.929], [-0.002, 2.653, -6.937], [-1.265, 1.8, -6.897], [-2.527, 2.656, -6.893], [-3.777, 4.447, -5.681], [2.508, 3.566, -5.675], [0.002, 3.564, -5.664], [-1.266, 4.447, -5.664], [1.253, 4.456, -5.65], [-2.522, 3.562, -5.653], [1.259, 1.786, -4.41], [-2.517, 6.234, -4.41], [-0.004, 2.673, -4.404], [-1.261, 5.344, -4.406], [-1.262, 1.784, -4.397], [-2.521, 2.674, -4.399], [-2.518, 3.561, -3.147], [-1.259, 4.451, -3.147], [-2.518, 7.121, -3.147], [-3.777, 4.451, -3.147], [0.0, 3.561, -3.147], [-1.259, 0.89, -3.147], [-1.259, 5.341, -1.888], [-2.518, 2.67, -1.888], [-3.777, 5.341, -1.888], [-2.518, 6.231, -1.888], [-1.259, 1.78, -1.888], [0.0, 2.67, -1.888], [-2.518, 3.561, -0.629], [-1.259, 4.451, -0.629], [-2.518, 7.121, -0.629], [-3.777, 4.451, -0.629], [0.0, 3.561, -0.629], [1.259, 4.451, -0.629], [-1.259, 5.341, 0.629], [-2.518, 2.67, 0.629], [-3.777, 5.341, 0.629], [-2.518, 6.231, 0.629], [-1.259, 1.78, 0.629], [0.0, 2.67, 0.629], [-2.518, 3.561, 1.888], [-1.259, 4.451, 1.888], [-2.518, 7.121, 1.888], [-3.777, 4.451, 1.888], [0.0, 3.561, 1.888], [1.259, 4.451, 1.888], [-1.259, 5.341, 3.147], [-2.518, 2.67, 3.147], [-3.777, 5.341, 3.147], [-2.518, 6.231, 3.147], [-1.259, 1.78, 3.147], [0.0, 2.67, 3.147], [-1.258, 4.449, 4.397], [-3.778, 4.451, 4.403], [-0.004, 0.005, 4.399], [-2.518, 3.565, 4.403], [-1.262, 0.892, 4.408], [0.001, 3.562, 4.403], [-1.26, 5.342, 5.651], [-2.525, 6.227, 5.65], [-2.518, 2.671, 5.66], [-3.788, 5.344, 5.664], [-0.01, 2.673, 5.669], [-1.263, 1.779, 5.67], [-1.261, 4.451, 6.907], [-2.524, 7.118, 6.906], [-3.792, 4.45, 6.919], [-2.522, 3.562, 6.922], [1.258, 4.449, 6.935], [-0.007, 3.563, 6.94], [-2.521, 6.216, 8.151], [-1.259, 5.353, 8.153], [-2.509, 2.649, 8.194], [1.248, 1.801, 8.193], [-1.252, 1.774, 8.21], [-0.011, 2.67, 8.217], [-3.788, 4.382, 9.368], [-2.502, 7.109, 9.372], [-2.516, 3.626, 9.378], [-1.284, 4.471, 9.386], [1.267, 4.418, 9.474], [-0.013, 3.597, 9.5], [-1.809, 5.846, 10.767], [-0.128, 2.903, 10.886], [-1.105, 1.617, 10.897], [-4.069, 4.808, 11.268], [-2.198, 3.293, 11.297], [-0.324, 4.61, 12.132], [1.585, 3.368, 12.141], [-2.403, 5.04, 12.514], [-0.706, 2.136, 12.992], [-3.791, 3.074, 13.246], [0.434, 3.712, 13.79], [-1.646, 4.083, 14.118], [-3.57, 5.444, 14.087], [-2.317, 1.875, 14.872], [-0.382, 0.526, 14.854], [-3.363, 3.705, 15.164], [-0.017, 3.065, 15.66], [-1.941, 5.725, 15.978], [-1.111, 1.527, 16.478], [-2.158, 3.354, 16.769], [-4.093, 4.705, 16.788], [1.612, 3.345, 17.554], [-0.312, 4.706, 17.519], [-2.392, 5.077, 17.85]]}, "structure_relaxed_in_r2scan": {"lattice_angstrom": [[2.518, 3.561, 0.0], [-5.035, 3.561, 0.0], [1.818, 0.746, 30.378]], "species": ["Ni", "Ni", "B", "Ni", "Ni", "Ni", "Ni", "B", "C", "Ni", "C", "C", "C", "C", "C", "C", "C", "C", "C", "C", "C", "C", "C", "C", "C", "C", "C", "C", "C", "C", "C", "C", "C", "C", "C", "C", "C", "C", "C", "C", "C", "C", "C", "C", "C", "C", "C", "C", "C", "C", "C", "C", "C", "C", "C", "C", "C", "C", "C", "C", "C", "C", "C", "C", "C", "C", "C", "C", "C", "C", "C", "C", "C", "C", "C", "C", "C", "C", "C", "C", "C", "C", "C", "C", "C", "C", "C", "C", "C", "C", "C", "C", "C", "C", "C", "C", "C", "C", "C", "C", "Ni", "C", "B", "Ni", "Ni", "Ni", "Ni", "B", "Ni", "Ni", "B", "Ni", "Ni", "Ni", "Ni", "B", "Ni", "Ni", "B", "Ni", "Ni", "Ni", "Ni", "B"], "cartesian_positions_angstrom": [[-0.005, 4.951, -11.966], [-3.068, 5.9, -11.749], [-1.375, 3.005, -11.259], [-0.342, 1.095, -10.926], [-3.46, 3.436, -10.885], [-1.586, 4.738, -10.02], [0.266, 3.189, -9.998], [-2.701, 6.401, -9.626], [-3.646, 5.106, -9.617], [-1.979, 2.175, -9.518], [-3.776, 4.408, -8.23], [-0.032, 0.039, -8.208], [-2.504, 3.548, -8.117], [1.219, 4.46, -8.11], [-1.276, 4.397, -8.107], [-0.009, 3.621, -8.102], [1.258, 1.774, -6.955], [-2.536, 6.241, -6.948], [-1.28, 5.37, -6.933], [0.002, 2.643, -6.938], [-1.268, 1.798, -6.901], [-2.532, 2.662, -6.899], [-3.787, 4.452, -5.675], [2.506, 3.562, -5.672], [-0.004, 3.568, -5.669], [-1.271, 4.454, -5.663], [1.254, 4.454, -5.652], [-2.53, 3.569, -5.652], [1.251, 1.786, -4.41], [-2.521, 6.232, -4.412], [-0.004, 2.677, -4.41], [-1.263, 5.345, -4.402], [-1.259, 1.786, -4.398], [-2.522, 2.672, -4.402], [-2.518, 3.561, -3.147], [-1.259, 4.451, -3.147], [-2.518, 7.121, -3.147], [-3.777, 4.451, -3.147], [0.0, 3.561, -3.147], [-1.259, 0.89, -3.147], [-1.259, 5.341, -1.888], [-2.518, 2.67, -1.888], [-3.777, 5.341, -1.888], [-2.518, 6.231, -1.888], [-1.259, 1.78, -1.888], [0.0, 2.67, -1.888], [-2.518, 3.561, -0.629], [-1.259, 4.451, -0.629], [-2.518, 7.121, -0.629], [-3.777, 4.451, -0.629], [0.0, 3.561, -0.629], [1.259, 4.451, -0.629], [-1.259, 5.341, 0.629], [-2.518, 2.67, 0.629], [-3.777, 5.341, 0.629], [-2.518, 6.231, 0.629], [-1.259, 1.78, 0.629], [0.0, 2.67, 0.629], [-2.518, 3.561, 1.888], [-1.259, 4.451, 1.888], [-2.518, 7.121, 1.888], [-3.777, 4.451, 1.888], [0.0, 3.561, 1.888], [1.259, 4.451, 1.888], [-1.259, 5.341, 3.147], [-2.518, 2.67, 3.147], [-3.777, 5.341, 3.147], [-2.518, 6.231, 3.147], [-1.259, 1.78, 3.147], [0.0, 2.67, 3.147], [-1.259, 4.453, 4.405], [-3.776, 4.454, 4.409], [0.002, 0.0, 4.406], [-2.517, 3.562, 4.405], [-1.258, 0.891, 4.408], [-0.0, 3.562, 4.409], [-1.256, 5.343, 5.66], [-2.514, 6.236, 5.664], [-2.515, 2.67, 5.663], [-3.772, 5.346, 5.67], [0.005, 2.676, 5.677], [-1.254, 1.783, 5.67], [-1.257, 4.452, 6.913], [-2.513, 7.134, 6.915], [-3.771, 4.455, 6.928], [-2.511, 3.562, 6.924], [1.265, 4.458, 6.937], [0.0, 3.572, 6.941], [-2.518, 6.22, 8.157], [-1.256, 5.356, 8.158], [-2.507, 2.647, 8.194], [1.249, 1.815, 8.201], [-1.253, 1.777, 8.213], [-0.01, 2.678, 8.214], [-3.78, 4.396, 9.362], [-2.491, 7.118, 9.367], [-2.514, 3.621, 9.367], [-1.285, 4.469, 9.374], [1.276, 4.415, 9.468], [-0.016, 3.607, 9.489], [-1.811, 5.843, 10.776], [-0.144, 2.909, 10.876], [-1.089, 1.615, 10.885], [-4.056, 4.826, 11.257], [-2.203, 3.278, 11.279], [-0.33, 4.583, 12.144], [1.586, 3.362, 12.182], [-2.415, 5.014, 12.518], [-0.718, 2.12, 13.008], [-3.785, 3.07, 13.226], [0.415, 3.692, 13.815], [-1.66, 4.064, 14.112], [-3.582, 5.422, 14.092], [-2.326, 1.862, 14.876], [-0.393, 0.507, 14.864], [-3.373, 3.684, 15.162], [-0.019, 3.064, 15.685], [-1.949, 5.707, 15.952], [-1.114, 1.526, 16.476], [-2.16, 3.348, 16.761], [-4.093, 4.703, 16.775], [1.615, 3.348, 17.546], [-0.309, 4.704, 17.526], [-2.382, 5.078, 17.822]]}}], "run_times": ["structure search with the learned potential PET-MAD (124 atoms): 776 s on 16 vCPUs (Intel Xeon).", "r²SCAN relaxation in our DFT code (124 atoms): 84 s on 16 vCPUs (AMD EPYC).", "r²SCAN single point in our DFT code (124 atoms): 203 s on 16 vCPUs (AMD EPYC)."]}